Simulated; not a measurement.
{"formula": "Li4TaNb3O12", "space_group": "R3", "property": "point defect", "of": {"defect": "Ta on Nb's site", "site": ["Nb", "3a", 0, 0, 0.1076]}, "method": {"name": "DD-RSH-CAM supercell at one k-point, with the atoms relaxed from where r²SCAN left them after a search in PBEsol, and corrected for its size, with r²SCAN's changes of energy in a larger supercell of 220 atoms", "program": "VASP 6.6.1, with our DFT code for the band gap and the permittivities, and pydefect 0.10.1 for the correction", "known_error": "This sort of defect wasn't checked systematically, but donors' levels deeper than 0.1 eV were 0.4 eV from measured ones on average, and anion vacancies' 0.2 eV; those tests had no larger supercell and no relaxation in the hybrid."}, "notes": ["Where Ta has a partly filled d or f shell, its levels are less sure, since its starting structures and spins are r²SCAN's, and a hybrid too can misplace such a shell.", "The remaining notes are on the crystal's structure and ground state.", "In a wide-gap oxide of Ti, V, Nb, Ta, Mo or W, the gap in r²SCAN is typically 0 to 15% below the measured edge of absorption, by our tests."], "structure": {"cell": {"a": 5.137, "c": 27.725}, "sites": [["Li", "3a", 0, 0, 0], ["Li", "3a", 0, 0, 0.248], ["Li", "3a", 0, 0, 0.4984], ["Li", "3a", 0, 0, 0.7486], ["Ta", "3a", 0, 0, 0.3573], ["Nb", "3a", 0, 0, 0.1076], ["Nb", "3a", 0, 0, 0.6077], ["Nb", "3a", 0, 0, 0.8577], ["O", "9b", 0.0099, 0.3783, 0.4732], ["O", "9b", 0.0105, 0.6318, 0.723], ["O", "9b", 0.0101, 0.6316, 0.2232], ["O", "9b", 0.0108, 0.3799, 0.9732]], "relaxed_in": "r²SCAN", "starting_structure": "an ordered model of a disordered alloy, made by putting other elements into a structure from the Materials Project or the Crystallography Open Database and relaxing it with the learned potential PET-OMat"}, "values": {"host_band_gap_eV": 6.24, "stable_charges": [4, 2, 0], "further_charges_may_be_stable": true, "transition_levels": [{"charges": "+4/+2", "above_valence_band_eV": 1.7, "below_conduction_band_eV": 4.55}, {"charges": "+2/0", "above_valence_band_eV": 1.82, "below_conduction_band_eV": 4.42}]}, "ground_state": {"method": "r²SCAN", "program": "our DFT code", "energy_above_hull_meV_per_atom": 1, "magnetic_order": "none"}, "notes_on_the_results": {"notes": ["Charges from +4 to −2 were calculated, in a supercell of 80 atoms whose images lie 10.3 Å apart. There, at one mean-value k-point, away from Γ, VASP relaxed 116 defect structures with PBEsol, and then, with r²SCAN, the best at each charge that the defect held. A relaxation stops, often at its first step in the second functional, once it is predicted to gain under 4 meV more in the first or 8 meV in the second, and that gain is counted. One that runs out of steps may have up to 50 meV left. The size correction (after Kumagai and Oba) uses a static permittivity of 26 to 41 by axis. Each of three sites of Nb had its own search through the charges. The numbers here are for the site Nb1, on which the defect costs least in r²SCAN, to within 0.1 eV, in mid-gap.", "VASP then relaxed the perfect cell and five of the defect's structures in DD-RSH-CAM, on the same lattice. The perfect cell's atoms moved by up to 0.04 Å, which gained 0.42 eV, and the defect's structures were given the same moves beforehand. The valence-band top is the perfect cell's highest level, moved by r²SCAN's step from its k-point to the true top. The gap of 6.24 eV is DD-RSH-CAM's by our DFT code on r²SCAN's structure, plus the 0.14 eV by which relaxing widened it at the cell's k-point. These values leave out spin–orbit coupling, which narrows the ground state's gap by 0.05 eV. DD-RSH-CAM's share of exact exchange falls from 100% at short range to 21% at long range, which is the inverse of the crystal's electronic permittivity, and is half way between at 0.3 Å. Where a band edge is made of d levels whose shell isn't full, DD-RSH-CAM's gap can be far too wide: by 1 to 3 eV in the monoxides from MnO to NiO (Liu et al., 2020, J. Phys.: Condens. Matter 32, 015502). In our tests it is 0.7 eV too wide in TiO₂, whose shell is empty, and in LiCoO₂, whose cobalt has no moment, it is 6.5 eV where HSE06 gives 4.2.", "With r²SCAN, VASP also relaxed the states that are stable or nearly so in a larger supercell, of 220 atoms whose images lie 13.6 Å apart, and corrected them likewise. That changed their energies by −0.04 eV at +4, +0.04 eV at +3, −0.13 eV at +2, −0.01 eV at +1 and 0.00 eV at 0. DD-RSH-CAM wasn't run in that cell, and its energies at those charges are given the same changes.", "As the Fermi level rises through the gap, the defect's charge goes from +4 to +2, then 0. (+4/+2) lies 1.70 eV above the valence-band top and 4.55 eV below the conduction-band bottom. It takes more than one electron at once, but there the charge +3 lies 0.07 eV higher, so near that a negative U isn't shown. (+2/0) lies 1.82 eV above the valence-band top and 4.42 eV below the conduction-band bottom. It takes more than one electron at once, but there the charge +1 lies 0.09 eV higher, so near that a negative U isn't shown. No negative state was found to be stable in the gap.", "Counting from the valence-band top, the study from r²SCAN's energies, in HSE06's gap of 5.0 eV, has (+4/0) at 0.86 eV. That puts (+4/0) 4.17 eV below HSE06's conduction-band bottom.", "At a charge of 0, it has 6 O at 1.89 to 2.08 Å, where Nb had 6 O at 1.86 to 2.11 Å. At a charge of +2, it has 6 O at 1.87 to 2.13 Å, where Nb had 6 O at 1.86 to 2.11 Å, and lies 0.3 Å off the site, and 2 O atoms have moved 0.6 to 0.7 Å off their sites. At a charge of +4, it has 5 O at 1.82 to 2.15 Å, where Nb had 6 O at 1.86 to 2.11 Å (of which 1 O is now 2.62 Å away), and lies 0.4 Å off the site, and one O atom has moved 1.7 Å off its site.", "The defect's own relaxation in DD-RSH-CAM gained 0.17 eV at +4, 0.06 eV at +3, 0.15 eV at +2, 0.06 eV at +1 and 0.00 eV at 0.", "The following capture's numbers are only for information, and aren't settled, since one of its two states isn't counted as stable. At a charge of +2 the defect can capture an electron from the conduction-band bottom, which frees 4.33 eV. Its luminescence isn't settled, since a carrier has a wide orbital, which in so small a cell gains too much by exchange with itself, so these numbers are only for information. The atoms then move, by 6.9 amu^½ Å in mass-weighted distance, and give 3.71 eV to phonons, so the emission peaks at 0.62 eV. Of that relaxation, 0.23 eV is the correction for the cell's size, mostly for the ions' polarisation beyond it. The motion and its forces are only those within the cell. By the forces that set off that motion, the phonons' mean energy is 18 meV, and so the Huang–Rhys factor is 211. That makes the band 0.60 eV wide at half its height in the cold, and 1.05 eV at 300 K. The two states' parabolas cross 0.03 eV up, which is the classical barrier to capture without light. Any error in DD-RSH-CAM's gap passes into these energies. This capture is at the level (+2/+1), 1.92 eV above the valence-band top and 4.33 eV below the conduction-band bottom. That isn't among the levels above, since the state at a charge of +1 misses being stable by 0.09 eV where it comes nearest. In that state, with one unpaired electron and 79% of the atoms' spin on one O, it has 6 O at 1.87 to 2.13 Å, where Nb had 6 O at 1.86 to 2.11 Å, and lies 0.3 Å off the site.", "The levels on the other sites are only for information, and are from r²SCAN's energies in the first supercell, counted from HSE06's valence-band top. On Nb2 it costs as much in mid-gap, and has (+4/+3) at 0.74 eV; (+3/0) at 0.90 eV. On Nb3 it costs as much in mid-gap, and has (+4/+3) at 0.83 eV; (+3/0) at 0.90 eV.", "An electron that might trap itself beside it wasn't sought. This Ta has no valence electron left to give once the defect's charge is 0, so at +2 and +4 the further holes are on the host's atoms, some of which may have formed a new bond. Only the nearest neighbours are listed, so longer bonds may be left out. An element's sites are numbered in the order in which the structure lists them.", "In the study in r²SCAN, the last hole at a charge of +4 and +2 is bound hardly more deeply, if at all, than one that traps itself in the perfect crystal, which gains 0.73 eV with its self-interaction avoided. So it may belong or pass to the host, and those charges may not be stable."]}, "run_times": {"this_property": ["Our DFT code, r²SCAN DFPT permittivity and Born charges with their ground state (20 atoms, 49 k-points, further k-points of its own for the field's response): 18 s on 16 vCPUs (AMD EPYC).", "Our DFT code, RPA@r²SCAN dielectric matrix at one q-point with its ground state (20 atoms, 4 k-points, 881 empty bands, 150 eV screening cutoff): 16 s on 16 vCPUs (AMD EPYC).", "Our DFT code, DD-RSH-CAM single point (20 atoms, 32 k-points): 39 s on 16 vCPUs (AMD EPYC).", "Our DFT code, DD-RSH-CAM's screened stand-in single point with band energies (20 atoms, 32 k-points, bands at 6 k-points): 2.0 min on 16 vCPUs (AMD EPYC).", "Our DFT code, r²SCAN single point (20 atoms, 49 k-points): 5 s on 4 vCPUs (AMD EPYC 9R45).", "Our DFT code, HSE06 single point with band energies (20 atoms, 32 k-points, bands at 6 k-points): 65 s on 16 vCPUs (AMD EPYC).", "Our DFT code, r²SCAN single point with band energies (20 atoms, 108 k-points, bands at 4 k-points): 17 s on 4 vCPUs (AMD EPYC).", "Our DFT code, r²SCAN DFPT Γ-point phonons, permittivity and Born charges with their ground state (20 atoms, 49 k-points, further k-points of its own for the field's response): 37 s on 16 vCPUs (AMD EPYC).", "pydefect, finite-size charge corrections, 143 runs: 2 to 4 s each on 4 vCPUs, summing to 5.2 min.", "Its runs, timed or not, include those on the perfect crystal, and the semilocal search for the defect's structures."]}}